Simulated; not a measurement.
{"formula": "Pd6PtAl", "space_group": "P4/mmm", "property": "Bader charges", "method": {"name": "r²SCAN, with Bader's analysis of the density", "program": "our DFT code", "known_error": "In our tests on over 100 crystals, our DFT code's and VASP's mean charges of an element differed by 0.01 e in the median, and by about 0.3 e at most, in perchlorates, where our DFT code's match a calculation with all the electrons."}, "notes": ["A Bader charge is not an oxidation state: in a salt it's usually smaller, and in an alloy it also counts how the atoms share the space.", "Our own script averages the atoms' charges, and gives any maximum of the density on a bond between two like atoms of a non-metal or metalloid to those atoms.", "Electrons between the atoms, as in an electride, count as an atom's unless the density has a maximum there.", "The values leave out spin–orbit coupling."], "structure": {"cell": {"a": 5.503, "c": 3.897}, "sites": [["Pd", "2e", 0, 0.5, 0.5], ["Pd", "4j", 0.2543, 0.2543, 0], ["Pt", "1b", 0, 0, 0.5], ["Al", "1d", 0.5, 0.5, 0.5]], "relaxed_in": "r²SCAN", "starting_structure": "a calculated one from the Alexandria database"}, "values": {"mean_charges_e": {"Pd": -0.26, "Pt": -0.26, "Al": 1.79}, "mean_basin_volumes_Å3": {"Pd": 15.7, "Pt": 16.9, "Al": 7.1}}, "ground_state": {"method": "r²SCAN", "program": "our DFT code", "energy_above_hull_meV_per_atom": 33, "magnetic_order": "none"}, "notes_on_the_results": {"notes": ["The remaining notes are on the crystal's structure and ground state.", "The crystal's relaxation began in space group Cmmm with 8 atoms in the primitive cell, and ended within 0.03 Å of the higher symmetry of space group P4/mmm."]}, "run_times": {"this_property": ["Our DFT code, r²SCAN single point with Bader charges (8 atoms, 800 k-points): 20 s on 4 vCPUs (AMD EPYC)."]}}